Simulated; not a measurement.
{"formula": "WCo2B4", "space_group": "Immm", "property": "plasma frequency and Fermi velocity", "method": {"name": "r²SCAN", "program": "The DFT code and BoltzTraP2 26.3.1", "known_error": "In our tests on 28 metals, its plasma frequencies missed the measured ones by 13% in the median and were mostly too high, most of all in the magnets Fe and FeSn, at 1.7 and 2.6 times the measured."}, "notes": ["BoltzTraP2 interpolated the bands from 605 irreducible k-points. The sums over the Fermi surface are at 300 K, without spin–orbit coupling. The plasma frequency is Drude's, unscreened. All electrons are taken to have one mean free path λ, which isn't calculated. Correlations that make electrons heavier are left out.", "The remaining notes are on the crystal's structure and ground state.", "r²SCAN puts the magnetic metals Cr, Fe and Co too low in energy beside many of their compounds, so one that has been made can seem unstable, most of all where that element is among its competing phases."], "values": {"plasma_frequency_eV": 4.03, "rms_fermi_velocity_1e5_m_per_s": 4.78, "resistivity_times_mean_free_path_1e-16_ohm_m2": 15.4, "lowest_plasma_frequency_eV": 3.33, "highest_plasma_frequency_eV": 4.72, "resistivity_times_mean_free_path_along_best_axis_1e-16_ohm_m2": 11.8, "resistivity_times_mean_free_path_along_worst_axis_1e-16_ohm_m2": 24.1}, "structure": {"cell": {"a": 3.011, "b": 3.057, "c": 12.358}, "sites": [["W", "2a", 0, 0, 0], ["Co", "4j", 0.5, 0, 0.1854], ["B", "4i", 0, 0, 0.4251], ["B", "4j", 0.5, 0, 0.3478]], "relaxed_in": "r²SCAN", "starting_structure": "a calculated one, made by putting other elements into a structure from the Materials Project or the Crystallography Open Database and relaxing it with the learned potential PET-OMat"}, "ground_state": {"method": "r²SCAN", "program": "dft", "energy_above_hull_meV_per_atom": 36, "magnetic_order": "none"}, "notes_on_the_results": {"notes": ["The plasma frequency is 4.72 eV along b, 3.92 along a and 3.33 along c, with a root mean square of 4.03. On their own k-mesh, these sums have 0.22 states per eV and atom at the Fermi level.", "The resistivity times λ is 11.8 × 10⁻¹⁶ Ω m² along b, 14.6 along a and 24.1 along c, with a harmonic mean of 15.4."]}, "run_times": {"this_property": ["r²SCAN single point with band energies, 2 runs (7 atoms, 800 k-points): 11 s (bands at 214 k-points) and 16 s (bands at 320 k-points) on 4 vCPUs (AMD EPYC).", "r²SCAN single point with band energies (7 atoms, 800 k-points, bands at 605 k-points): 7 s on 16 vCPUs (AMD EPYC).", "BoltzTraP2, band interpolation and Boltzmann transport, 2 runs (7 atoms, 3 bands): 7 s (214 irreducible k-points) and 9 s (605 irreducible k-points) on 4 vCPUs (AMD EPYC).", "Together these used 4.7 vCPU-minutes."]}}